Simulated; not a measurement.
{"step": "CH3C(O)CHC(CH2)O* → CH3CCHC(CH2)O* + O*", "face": "NiSi(010)", "about": "Part of a network of reactions for the thermal atomic layer deposition of NiSi on itself. The slab was cut from the crystal at rev-vdW-DF2's lattice (a = 5.156, b = 3.364, c = 5.600 Å), and is 6.7 Å thick, with its lowest 40% of atoms held and Ni and Si outermost. In rev-vdW-DF2 its surface energy is 16% above that of the lowest face that was tried, (111), at chemical potentials midway between those of the film's equilibria with its two neighbouring solids. In rev-vdW-DF2's tests of this slab with Cl, CO and an adatom, a finer k-mesh than the energies' moved an energy of adsorption by up to 0.01 eV (0.9%), a wider cell (where the site was the same) by 0.05 eV (3.9%), and more held layers by 0.03 eV (2.3%), where the percentages are of those energies' mean size. Large adsorbates in the wide cell also shift the top atoms sideways, by up to 0.5 Å, which those tests don't cover. ", "method": "Plane-wave PAW DFT in our DFT code. rev-vdW-DF2 made the structures and vibrations, from starts that learned potentials proposed, and r²SCAN+rVV10, optB88-vdW and RPBE are single points on those structures. optB88-vdW is close kin to rev-vdW-DF2, so their agreement shows little, and RPBE has no dispersion, so it binds large fragments too weakly. A star marks what is adsorbed. Each fragment is alone in its cell on a clean face, where a film that grows is crowded and rough. Energies are electronic, with no zero-point energy unless they say so. The slab is Ni40Si40, with its lowest 32 atoms held, in a cell of 1.16 nm² by 22.5 Å, with a dipole correction. Its k-mesh is 2×2 shifted for structures and 3×3 shifted for energies, which are extrapolated from a Gaussian smearing of 0.2 eV. Each energy had a search for lower electronic states. rev-vdW-DF2's also tested for a magnet, and the other methods have spin only where it found one. Wavenumbers are with the slab held still, so by the reduced mass the stretch of a bond to one of its atoms is too low, by up to about half where that atom is much the lighter. Reactants and products are each at their lowest found, and apart, from runs that aren't among those timed here. Atoms count as bonded within 1.22 times the sum of their covalent radii plus 0.1 Å, and hollows of different stacking aren't told apart.", "search": "The learned potential PET-MAD began 18 scans and 40 guesses with the bonds half made, and refined the lowest, which it also tried at 24 other places. Another learned potential climbed from 32 copies of the lowest tops. DFT tried 4 of the lowest paths, and a lower one may exist. Moves between sites and conformers are taken to be faster than the step. One calculator jumped between all these structures, which is the likely cause of any warning on its trajectory's energy.", "known_errors": ["Against 15 barriers of small molecules on Ru, Rh, Ir and NiAl, derived from measurements (three are those of functionals that match molecular beams, one of them RPBE), the mean absolute error was 0.41 eV (46% of the mean size) in rev-vdW-DF2, 0.50 (55%) in r²SCAN+rVV10, 0.35 (39%) in optB88-vdW and 0.16 (18%) in RPBE. On average rev-vdW-DF2 put the 7 from the gas 0.56 eV (77%) too low, the 5 splittings on the surface 0.29 eV (31%) too low and the 3 recombinations 0.28 eV (22%) too high. In rev-vdW-DF2, 29 differences between them of over 0.2 eV (0.87 on average) were 58% off, and 86% had the right sign. So rev-vdW-DF2 missed our pass mark (0.2 eV and 25%, with differences under 50% off and 85% right in sign). RPBE met it. Trends between faces are barely tested. No measured case had a halogen, a precursor or a large ligand, or was on Mo or a silicide.", "A random 162 steps were searched again on PET-MAD alone, about three times as hard and from another seed. In rev-vdW-DF2 its top was over 0.1 eV lower (about 14% of a typical barrier) in 24, and that much higher in 11. Only 10 of the lower ones were converged saddles that lead to the products, and those were at most 0.5 eV lower.", "As a test of the program alone, VASP made r²SCAN+rVV10 single points on the same structures for 1099 steps of smaller fragments without spin. Its barriers differed from our DFT code's by a mean 0.004 eV (0.6% of their mean size), and by at most 0.03."], "outcome": "The top is a saddle that was converged on DFT's forces, with a negative curvature along its mode. DFT relaxations from its two sides gave the structures before and after it. Those could stop at 0.05 eV/Å, so either may be a shelf and no true minimum.", "top_above_the_reactants_eV": {"rev-vdW-DF2": 1.31, "r²SCAN+rVV10": 1.47, "optB88-vdW": 1.25, "RPBE": 1.47, "range": "0.22 eV, 16% of their mean size (0.22 eV without RPBE)"}, "reaction_energy_eV": {"rev-vdW-DF2": -0.72, "r²SCAN+rVV10": -0.81, "optB88-vdW": -0.78, "RPBE": -0.71, "range": "0.10 eV, 13% of their mean size (0.09 eV without RPBE)", "signs": "agree"}, "rates": {"about": "By transition-state theory, at kT/h over the highest in free energy of the top and the two sides, with no tunnelling, diffusion or count of equivalent paths. Where two fragments meet, a constant is per site, and is to be multiplied by both coverages. The adsorbate's atoms vibrate harmonically on a rigid slab, with imaginary modes and those under 50 cm⁻¹ raised to that, which understates the entropy of what is loosely bound.", "°C": [200, 300, 400], "forward": {"rev-vdW-DF2_zero_point_change_to_the_top_eV": -0.08, "rev-vdW-DF2_prefactor_over_the_top_at_300_°C_per_s": "5.2e+12", "log10_rate_constant_per_s": {"rev-vdW-DF2": [-0.4, 1.9, 3.6], "r²SCAN+rVV10": [-2.2, 0.5, 2.3], "optB88-vdW": [0.2, 2.5, 4.0], "RPBE": [-2.1, 0.5, 2.4], "range": [2.4, 2.0, 1.7], "range_without_RPBE": [2.4, 2.0, 1.7]}}, "backward": {"rev-vdW-DF2_zero_point_change_to_the_top_eV": -0.04, "rev-vdW-DF2_prefactor_over_the_top_at_300_°C_per_s": "4.4e+12", "log10_rate_constant_per_s": {"rev-vdW-DF2": [-8.6, -4.9, -2.2], "r²SCAN+rVV10": [-11.3, -7.1, -4.1], "optB88-vdW": [-8.6, -4.8, -2.2], "RPBE": [-10.2, -6.2, -3.4], "range": [2.7, 2.3, 1.9], "range_without_RPBE": [2.7, 2.3, 1.9]}}}, "in_rev-vdW-DF2": {"apart": {"CH3C(O)CHC(CH2)O*": "C to 1 Si; O to 1 Si (×2); C to 1 Ni; C to 1 Ni and 1 Si", "CH3CCHC(CH2)O*": "C to 1 Si; O to 1 Si; C to 1 Ni; C to 1 Ni and 1 Si", "O*": "O to 2 Si"}, "along_the_path": {"before": {"eV_against_the_top_on_the_structures_mesh": -0.5, "parting_C8–O13_Å": 1.46, "bonded": "C to 1 Ni (×2); O to 1 Si (×2); C to 1 Si"}, "top": {"eV_against_the_top_on_the_structures_mesh": 0.0, "parting_C8–O13_Å": 1.89, "bonded": "C to 1 Ni (×2); O to 1 Si; C to 1 Si; O to 2 Si"}, "after": {"eV_against_the_top_on_the_structures_mesh": -0.57, "parting_C8–O13_Å": 2.91, "bonded": "C to 1 Ni (×2); O to 1 Si; C to 1 Si; O to 2 Si"}}, "at_the_top": {"bonds_to_the_slab_Å": {"C1–Ni(s)": [2.21], "O5–Si(s)": [1.71], "C6–Si(s)": [1.98], "C8–Ni(s)": [2.0], "O13–Si(s)": [1.73, 1.89]}, "own_bonds_Å": {"C1–C4": 1.39, "C4–O5": 1.34, "C4–C6": 1.47, "C6–C8": 1.53, "C8–C9": 1.5}, "bader_charge_e": -2.62, "bader_charges_e": {"C1": -0.14, "C4": 0.57, "O5": -1.35, "C6": -0.49, "C8": -0.04, "C9": 0.03, "O13": -1.39}, "work_function_eV": {"clean": 5.01, "with_it": 4.42}, "d_band_centre_of_the_bonded_atoms_when_clean_eV": -1.77, "largest_move_of_a_slab_atom_Å": 0.27, "wavenumbers_cm-1": "276i 128 166 179 205 246 260 273 308 332 390 409 502 523 575 648 671 712 809 859 934 960 969 997 1066 1101 1229 1284 1330 1360 1394 1423 1480 2905 2923 2962 3010 3034 3122", "structure_Å": "C1 0.00 0.00 2.18; H2 0.00 -1.04 2.52; H3 0.74 0.66 2.65; C4 -1.22 0.56 1.83; O5 -2.21 -0.26 1.43; C6 -1.49 2.00 1.78; H7 -0.94 2.51 2.59; C8 -2.90 2.56 1.62; C9 -3.55 3.01 2.89; H10 -2.82 3.47 3.59; H11 -4.38 3.70 2.72; H12 -3.96 2.11 3.37; O13 -2.05 4.15 1.06; Ni(s) 0.72 -0.50 0.16; Si(s) -2.99 0.18 -0.03; Si(s) -0.85 2.98 0.17; Ni(s) -4.18 2.05 0.16; Si(s) -2.87 5.20 -0.03"}}, "run_times": ["a search for a fragment's poses with the learned potential PET-MAD (93 atoms): 1,053 s on 16 vCPUs (Intel Xeon).", "a search for a step's saddles with the learned potential PET-MAD (93 atoms): 565 s on 16 vCPUs (AMD EPYC).", "rev-vdW-DF2 search for a saddle and its ends in our DFT code, with the learned potential PET-MAD choosing the steps, 2 runs (93 atoms): 608 to 1,214 s each on 16 vCPUs (AMD EPYC, Intel Xeon).", "rev-vdW-DF2 relaxation of a slab in our DFT code (80 atoms): 40 s on 16 vCPUs (Intel Xeon).", "rev-vdW-DF2 single point on a slab in our DFT code, with a search for lower electronic states, 3 runs (80 to 93 atoms): 25 to 388 s each on 16 vCPUs (AMD EPYC, Intel Xeon).", "r²SCAN+rVV10 single point on a slab in our DFT code, with a search for lower electronic states, 2 runs (80 to 93 atoms): 188 to 243 s each on 16 vCPUs (AMD EPYC, Intel Xeon).", "optB88-vdW single point on a slab in our DFT code, with a search for lower electronic states, 2 runs (80 to 93 atoms): 48 to 108 s each on 16 vCPUs (AMD EPYC, Intel Xeon).", "RPBE single point on a slab in our DFT code, with a search for lower electronic states, 2 runs (80 to 93 atoms): 28 to 55 s each on 16 vCPUs (AMD EPYC).", "searches for saddles and their ends with a learned potential, and not DFT (93 atoms): 21 s on one shared H100.", "rev-vdW-DF2 force constants of an adsorbate by finite differences in our DFT code, 3 runs (93 atoms): 621 to 1,237 s each on 16 vCPUs (AMD EPYC, Intel Xeon)."]}